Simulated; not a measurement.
{"material": "Al₀.₃₁₂₅Ga₀.₆₈₇₅N/GaN on Al₀.₄₃₇₅Ga₀.₅₆₂₅N(10−10)", "family": "junctions of wurtzite nitrides and oxides", "design": {"substrate": "Al0.4375Ga0.5625N", "face": "10-10", "first": "Al0.3125Ga0.6875N", "second": "GaN"}, "junction": "Al₀.₃₁₂₅Ga₀.₆₈₇₅N/GaN on Al₀.₄₃₇₅Ga₀.₅₆₂₅N(10−10)", "substrate": "Al0.4375Ga0.5625N", "face": "10-10", "method": "VASP. Each layer is strained to the substrate's lattice and relaxed in r²SCAN+rVV10. Its band edges are HSE06's, plus the shift that spin–orbit coupling gives the valence edge in r²SCAN. A superlattice of the two, relaxed in r²SCAN, lines them up. An alloy's conduction edge is the centre of its lowest unfolded valley.", "check_against_measurements": {"summary": "Against ten measured wurtzite junctions, all with GaN or ZnO as one side, changes in the barrier for holes were worse than predicting none. That comes from ScAlN on GaN, which missed a second-hand value (Jin et al., 2020, as quoted by Lonergan et al., 2026) by 0.79 eV. Our DFT code gives the same barrier within 0.01, and the cause is unchecked. Scandium was left out of these rules after that was seen. The other nine missed by 0.07 on average, where their measured barriers average only 0.11 and none is over 0.25, so they miss the bar too. Of four barriers for electrons, two came out at about half the measured value, and one at over twice it. Larger barriers are unchecked, and the gaps weren't scored.", "properties": {"barrier for electrons": {"bar": "missed, with only four measured junctions against the six needed, which were 0.18 eV off on barriers that average 0.33", "least_change_taken_as_resolved": "0.35 eV"}, "barrier for holes": {"bar": "missed, with an error in a change of 0.25 eV, or 0.09 without one junction with scandium, where predicting no change has 0.17 and the bar is half of that", "least_change_taken_as_resolved": "0.35 eV"}}, "failed": {"barrier for holes, counting one junction with scandium, which was then left out of the family": "an error in a change of 0.25 eV, against a bar of 0.09 and 0.17 for predicting no change"}}, "limits": "The atoms are at rest and the interfaces abrupt. Each layer is taken as coherent and uniform, whether or not it could be grown so. This method's gaps are mostly too small, by up to about 0.3 eV in cubic III–V compounds, 0.5 in cubic II–VI ones and 0.9 in ZnO, so it can close a narrow gap that is really open. An alloy's small cell can split its top valence bands without any strain, which lifts its valence edge. The small cell also mixes the valleys, so the conduction edge can lie 0.3 eV above the cell's lowest level, and is then uncertain by about 0.1.", "definition": "A barrier is the step in energy that a carrier meets in passing from the first layer into the second, as the mean of the superlattice's two interfaces. For electrons it is the second layer's conduction edge less the first's, and for holes the first layer's valence edge less the second's.", "barriers_eV": {"HSE06": {"electrons": -0.314, "holes": -0.27}, "HSE06 with spin–orbit coupling": {"electrons": -0.314, "holes": -0.272}}, "alignment_as_calculated": "of type I, with both carriers in the second layer, though its smaller barrier is near enough to zero for the method's error to change the type", "first_layer": {"material": "Al0.3125Ga0.6875N", "cell": "one special quasirandom structure of 32 atoms", "unstrained_a_by_Vegards_law_A": 3.157, "mean_strain_in_plane_percent": -0.41, "strain_along_growth_axis_percent": 0.23, "mean_tensile_stress_in_plane_GPa": -2.0, "mean_bond_lengths_A": {"Al–N": 1.891, "Ga–N": 1.94}, "band_gap_eV": {"HSE06": 3.951, "HSE06 with spin–orbit coupling": 3.951}, "HSE06_valleys_above_conduction_edge_eV": {"Γ": [0.0], "U": [1.72, 1.74, 1.71], "K": [2.37], "M": [2.51, 2.6, 2.52]}, "r2SCAN_splitting_of_top_two_valence_bands_by_strain_and_the_cells_low_symmetry_eV": 0.022, "structure_before_relaxing": {"cell_A": [[10.178, 0.0, 0.0], [0.0, 6.294, 0.0], [0.0, -3.147, 5.482]], "symbols": ["Al", "N", "Ga", "N", "Al", "N", "Ga", "N", "Ga", "N", "Al", "N", "Al", "N", "Ga", "N", "Al", "N", "Ga", "N", "Ga", "N", "Ga", "N", "Ga", "N", "Ga", "N", "Ga", "N", "Ga", "N"], "positions_A": [[1.272, 0.0, 1.827], [3.181, 0.0, 1.827], [3.817, 1.574, 0.914], [0.636, 1.574, 0.914], [1.272, -1.574, 4.568], [3.181, -1.574, 4.568], [3.817, 0.0, 3.654], [0.636, 0.0, 3.654], [1.272, 3.147, 1.827], [3.181, 3.147, 1.827], [3.817, 4.72, 0.914], [0.636, 4.72, 0.914], [1.272, 1.574, 4.568], [3.181, 1.574, 4.568], [3.817, 3.147, 3.654], [0.636, 3.147, 3.654], [6.361, 0.0, 1.827], [8.27, 0.0, 1.827], [8.906, 1.574, 0.914], [5.725, 1.574, 0.914], [6.361, -1.574, 4.568], [8.27, -1.574, 4.568], [8.906, 0.0, 3.654], [5.725, 0.0, 3.654], [6.361, 3.147, 1.827], [8.27, 3.147, 1.827], [8.906, 4.72, 0.914], [5.725, 4.72, 0.914], [6.361, 1.574, 4.568], [8.27, 1.574, 4.568], [8.906, 3.147, 3.654], [5.725, 3.147, 3.654]]}, "structure_after_relaxing": {"cell_A": [[10.178, 0.0, 0.0], [0.0, 6.294, 0.0], [0.0, -3.147, 5.481]], "symbols": ["Al", "N", "Ga", "N", "Al", "N", "Ga", "N", "Ga", "N", "Al", "N", "Al", "N", "Ga", "N", "Al", "N", "Ga", "N", "Ga", "N", "Ga", "N", "Ga", "N", "Ga", "N", "Ga", "N", "Ga", "N"], "positions_A": [[1.271, -0.003, 1.827], [3.154, -0.036, 1.81], [3.799, 1.565, 0.912], [0.681, 1.536, 0.895], [1.258, -1.571, 4.568], [3.138, -1.571, 4.573], [3.788, 0.0, 3.65], [0.703, 0.003, 3.646], [1.272, 3.149, 1.824], [3.215, 3.18, 1.807], [3.794, 4.729, 0.911], [0.676, 4.758, 0.891], [1.269, 1.571, 4.571], [3.159, 1.57, 4.613], [3.787, 3.146, 3.66], [0.692, 3.144, 3.69], [6.336, -0.005, 1.825], [8.225, -0.003, 1.832], [8.908, 1.564, 0.917], [5.746, 1.538, 0.929], [6.352, -1.569, 4.567], [8.293, -1.571, 4.568], [8.92, 0.002, 3.643], [5.736, 0.001, 3.611], [6.34, 3.154, 1.823], [8.289, 3.149, 1.829], [8.91, 4.729, 0.915], [5.688, 4.759, 0.929], [6.342, 1.571, 4.575], [8.283, 1.57, 4.571], [8.92, 3.145, 3.655], [5.724, 3.148, 3.654]]}}, "second_layer": {"material": "GaN", "cell": "four atoms", "unstrained_a_by_Vegards_law_A": 3.182, "mean_strain_in_plane_percent": -1.44, "strain_along_growth_axis_percent": 0.92, "mean_tensile_stress_in_plane_GPa": -6.1, "mean_bond_lengths_A": {"Ga–N": 1.934}, "band_gap_eV": {"HSE06": 3.366, "HSE06 with spin–orbit coupling": 3.364}, "HSE06_valleys_above_conduction_edge_eV": {"Γ": [0.0], "U": [2.1, 2.21, 2.1], "M": [2.78, 3.17, 2.78], "K": [3.07]}, "r2SCAN_splitting_of_top_two_valence_bands_eV": 0.008, "structure_before_relaxing": {"cell_A": [[5.089, 0.0, 0.0], [0.0, 3.147, 0.0], [0.0, -1.574, 2.78]], "symbols": ["Ga", "N", "Ga", "N"], "positions_A": [[1.272, 0.0, 1.853], [3.181, 0.0, 1.853], [3.817, 1.574, 0.927], [0.636, 1.574, 0.927]]}, "structure_after_relaxing": {"cell_A": [[5.089, 0.0, 0.0], [0.0, 3.147, 0.0], [0.0, -1.574, 2.781]], "symbols": ["Ga", "N", "Ga", "N"], "positions_A": [[1.26, 0.0, 1.859], [3.193, 0.0, 1.865], [3.805, 1.574, 0.922], [0.648, 1.574, 0.916]]}}, "superlattice_before_relaxing": {"cell_A": [[10.178, 0.0, 0.0], [0.0, 6.294, 0.0], [0.0, 0.0, 22.085]], "symbols": ["Al", "N", "Ga", "N", "Al", "N", "Ga", "N", "Ga", "N", "Al", "N", "Al", "N", "Ga", "N", "Al", "N", "Ga", "N", "Ga", "N", "Ga", "N", "Ga", "N", "Ga", "N", "Ga", "N", "Ga", "N", "Al", "N", "Ga", "N", "Al", "N", "Ga", "N", "Ga", "N", "Al", "N", "Al", "N", "Ga", "N", "Al", "N", "Ga", "N", "Ga", "N", "Ga", "N", "Ga", "N", "Ga", "N", "Ga", "N", "Ga", "N", "Ga", "N", "Ga", "N", "Ga", "N", "Ga", "N", "Ga", "N", "Ga", "N", "Ga", "N", "Ga", "N", "Ga", "N", "Ga", "N", "Ga", "N", "Ga", "N", "Ga", "N", "Ga", "N", "Ga", "N", "Ga", "N", "Ga", "N", "Ga", "N", "Ga", "N", "Ga", "N", "Ga", "N", "Ga", "N", "Ga", "N", "Ga", "N", "Ga", "N", "Ga", "N", "Ga", "N", "Ga", "N", "Ga", "N", "Ga", "N", "Ga", "N", "Ga", "N"], "positions_A": [[1.271, 6.291, 1.827], [3.154, 6.258, 1.81], [3.799, 1.565, 0.912], [0.681, 1.536, 0.895], [1.258, 4.723, 4.568], [3.138, 4.723, 4.573], [3.788, 0.0, 3.65], [0.703, 0.003, 3.646], [1.272, 3.149, 1.824], [3.215, 3.18, 1.807], [3.794, 4.729, 0.911], [0.676, 4.758, 0.891], [1.269, 1.571, 4.571], [3.159, 1.57, 4.613], [3.787, 3.146, 3.66], [0.692, 3.144, 3.69], [6.336, 6.289, 1.825], [8.225, 6.291, 1.832], [8.908, 1.564, 0.917], [5.746, 1.538, 0.929], [6.352, 4.725, 4.567], [8.293, 4.723, 4.568], [8.92, 0.002, 3.643], [5.736, 0.001, 3.611], [6.34, 3.154, 1.823], [8.289, 3.149, 1.829], [8.91, 4.729, 0.915], [5.688, 4.759, 0.929], [6.342, 1.571, 4.575], [8.283, 1.57, 4.571], [8.92, 3.145, 3.655], [5.724, 3.148, 3.654], [1.271, 3.144, 7.307], [3.154, 3.111, 7.29], [3.799, 4.712, 6.392], [0.681, 4.683, 6.375], [1.258, 1.576, 10.049], [3.138, 1.576, 10.053], [3.788, 3.147, 9.131], [0.703, 3.15, 9.127], [1.272, 0.002, 7.305], [3.215, 0.033, 7.288], [3.794, 1.582, 6.392], [0.676, 1.611, 6.372], [1.269, 4.718, 10.052], [3.159, 4.717, 10.094], [3.787, 6.293, 9.141], [0.692, 6.291, 9.17], [6.336, 3.142, 7.306], [8.225, 3.144, 7.312], [8.908, 4.711, 6.398], [5.746, 4.686, 6.409], [6.352, 1.578, 10.048], [8.293, 1.576, 10.049], [8.92, 3.149, 9.124], [5.736, 3.148, 9.091], [6.34, 0.007, 7.304], [8.289, 0.002, 7.309], [8.91, 1.582, 6.395], [5.688, 1.612, 6.41], [6.342, 4.718, 10.055], [8.283, 4.717, 10.051], [8.92, 6.292, 9.135], [5.724, 0.001, 9.134], [1.26, -0.0, 12.82], [3.193, -0.0, 12.826], [3.805, 1.574, 11.883], [0.648, 1.574, 11.878], [1.26, 4.72, 15.601], [3.193, 4.72, 15.607], [3.805, -0.0, 14.664], [0.648, -0.0, 14.659], [1.26, 3.147, 18.382], [3.193, 3.147, 18.388], [3.805, 4.72, 17.446], [0.648, 4.72, 17.44], [1.26, 1.574, 21.163], [3.193, 1.574, 21.169], [3.805, 3.147, 20.227], [0.648, 3.147, 20.221], [1.26, 3.147, 12.82], [3.193, 3.147, 12.826], [3.805, 4.72, 11.883], [0.648, 4.72, 11.878], [1.26, 1.574, 15.601], [3.193, 1.574, 15.607], [3.805, 3.147, 14.664], [0.648, 3.147, 14.659], [1.26, -0.0, 18.382], [3.193, -0.0, 18.388], [3.805, 1.574, 17.446], [0.648, 1.574, 17.44], [1.26, 4.72, 21.163], [3.193, 4.72, 21.169], [3.805, -0.0, 20.227], [0.648, -0.0, 20.221], [6.349, -0.0, 12.82], [8.282, -0.0, 12.826], [8.894, 1.574, 11.883], [5.737, 1.574, 11.878], [6.349, 4.72, 15.601], [8.282, 4.72, 15.607], [8.894, -0.0, 14.664], [5.737, -0.0, 14.659], [6.349, 3.147, 18.382], [8.282, 3.147, 18.388], [8.894, 4.72, 17.446], [5.737, 4.72, 17.44], [6.349, 1.574, 21.163], [8.282, 1.574, 21.169], [8.894, 3.147, 20.227], [5.737, 3.147, 20.221], [6.349, 3.147, 12.82], [8.282, 3.147, 12.826], [8.894, 4.72, 11.883], [5.737, 4.72, 11.878], [6.349, 1.574, 15.601], [8.282, 1.574, 15.607], [8.894, 3.147, 14.664], [5.737, 3.147, 14.659], [6.349, -0.0, 18.382], [8.282, -0.0, 18.388], [8.894, 1.574, 17.446], [5.737, 1.574, 17.44], [6.349, 4.72, 21.163], [8.282, 4.72, 21.169], [8.894, -0.0, 20.227], [5.737, -0.0, 20.221]]}, "superlattice_after_relaxing": {"cell_A": [[10.178, 0.0, 0.0], [0.0, 6.294, 0.0], [0.0, 0.0, 22.085]], "symbols": ["Al", "N", "Ga", "N", "Al", "N", "Ga", "N", "Ga", "N", "Al", "N", "Al", "N", "Ga", "N", "Al", "N", "Ga", "N", "Ga", "N", "Ga", "N", "Ga", "N", "Ga", "N", "Ga", "N", "Ga", "N", "Al", "N", "Ga", "N", "Al", "N", "Ga", "N", "Ga", "N", "Al", "N", "Al", "N", "Ga", "N", "Al", "N", "Ga", "N", "Ga", "N", "Ga", "N", "Ga", "N", "Ga", "N", "Ga", "N", "Ga", "N", "Ga", "N", "Ga", "N", "Ga", "N", "Ga", "N", "Ga", "N", "Ga", "N", "Ga", "N", "Ga", "N", "Ga", "N", "Ga", "N", "Ga", "N", "Ga", "N", "Ga", "N", "Ga", "N", "Ga", "N", "Ga", "N", "Ga", "N", "Ga", "N", "Ga", "N", "Ga", "N", "Ga", "N", "Ga", "N", "Ga", "N", "Ga", "N", "Ga", "N", "Ga", "N", "Ga", "N", "Ga", "N", "Ga", "N", "Ga", "N", "Ga", "N", "Ga", "N"], "positions_A": [[1.27, 6.291, 1.848], [3.151, 6.258, 1.805], [3.805, 1.563, 0.907], [0.663, 1.533, 0.942], [1.253, 4.723, 4.575], [3.134, 4.723, 4.571], [3.784, 0.001, 3.648], [0.7, 0.003, 3.66], [1.269, 3.149, 1.84], [3.212, 3.181, 1.8], [3.803, 4.73, 0.912], [0.656, 4.761, 0.941], [1.266, 1.571, 4.578], [3.155, 1.57, 4.61], [3.782, 3.146, 3.657], [0.687, 3.144, 3.702], [6.334, 6.289, 1.825], [8.218, 6.292, 1.83], [8.895, 1.562, 0.907], [5.749, 1.535, 0.922], [6.349, 4.725, 4.565], [8.29, 4.724, 4.568], [8.915, 0.002, 3.641], [5.731, 0.001, 3.609], [6.337, 3.153, 1.818], [8.282, 3.149, 1.824], [8.896, 4.731, 0.906], [5.692, 4.762, 0.925], [6.338, 1.571, 4.572], [8.279, 1.57, 4.57], [8.915, 3.145, 3.651], [5.72, 3.148, 3.65], [1.267, 3.143, 7.302], [3.15, 3.109, 7.284], [3.797, 4.712, 6.391], [0.677, 4.684, 6.378], [1.256, 1.581, 10.041], [3.137, 1.577, 10.065], [3.787, 3.142, 9.124], [0.698, 3.146, 9.114], [1.269, 0.003, 7.306], [3.213, 0.036, 7.286], [3.792, 1.582, 6.387], [0.672, 1.61, 6.373], [1.257, 4.712, 10.038], [3.138, 4.716, 10.054], [3.786, 6.298, 9.14], [0.687, 6.294, 9.171], [6.332, 3.141, 7.303], [8.221, 3.144, 7.314], [8.903, 4.712, 6.4], [5.743, 4.686, 6.408], [6.35, 1.582, 10.052], [8.288, 1.578, 10.063], [8.916, 3.146, 9.127], [5.733, 3.146, 9.085], [6.336, 0.007, 7.307], [8.286, 0.002, 7.316], [8.905, 1.582, 6.396], [5.685, 1.61, 6.408], [6.35, 4.712, 10.048], [8.288, 4.716, 10.061], [8.916, 6.294, 9.145], [5.723, 0.0, 9.142], [1.262, -0.0, 12.795], [3.195, -0.001, 12.83], [3.798, 1.575, 11.89], [0.665, 1.577, 11.831], [1.264, 4.721, 15.591], [3.196, 4.721, 15.609], [3.807, -0.0, 14.667], [0.653, 0.0, 14.642], [1.264, 3.148, 18.386], [3.197, 3.15, 18.395], [3.808, 4.72, 17.447], [0.653, 4.719, 17.435], [1.261, 1.568, 21.17], [3.194, 1.573, 21.157], [3.805, 3.153, 20.235], [0.655, 3.151, 20.234], [1.262, 3.147, 12.803], [3.195, 3.148, 12.834], [3.798, 4.719, 11.884], [0.667, 4.717, 11.829], [1.264, 1.573, 15.592], [3.197, 1.573, 15.612], [3.807, 3.147, 14.669], [0.652, 3.147, 14.646], [1.264, -0.001, 18.379], [3.196, -0.003, 18.39], [3.807, 1.574, 17.452], [0.654, 1.575, 17.437], [1.273, 4.726, 21.177], [3.214, 4.722, 21.21], [3.805, -0.006, 20.229], [0.653, -0.004, 20.22], [6.351, -0.001, 12.819], [8.289, -0.001, 12.828], [8.907, 1.575, 11.896], [5.734, 1.577, 11.885], [6.353, 4.721, 15.601], [8.286, 4.721, 15.607], [8.898, 0.0, 14.667], [5.741, 0.0, 14.659], [6.353, 3.148, 18.386], [8.287, 3.148, 18.386], [8.898, 4.72, 17.444], [5.741, 4.719, 17.44], [6.351, 1.569, 21.159], [8.288, 1.572, 21.156], [8.897, 3.15, 20.225], [5.74, 3.148, 20.228], [6.351, 3.147, 12.825], [8.288, 3.147, 12.832], [8.908, 4.719, 11.894], [5.734, 4.717, 11.883], [6.352, 1.574, 15.602], [8.286, 1.573, 15.608], [8.898, 3.147, 14.669], [5.741, 3.147, 14.663], [6.353, -0.0, 18.379], [8.286, -0.0, 18.382], [8.899, 1.574, 17.445], [5.741, 1.575, 17.442], [6.341, 4.727, 21.169], [8.278, 4.722, 21.16], [8.897, -0.003, 20.218], [5.739, 0.0, 20.214]]}, "run_times": ["r²SCAN+rVV10 relaxation of a strained layer in VASP, 2 runs (4 to 32 atoms): 136 to 1,259 s each on 16 vCPUs (AMD EPYC, Intel Xeon).", "r²SCAN and HSE06 levels of a strained layer in VASP, 2 runs (4 to 32 atoms): 524 to 2,223 s each on 16 vCPUs (AMD EPYC).", "r²SCAN levels of a strained layer, without and with spin–orbit coupling, in VASP, 2 runs (4 to 32 atoms): 58 to 745 s each on 16 vCPUs (AMD EPYC).", "r²SCAN relaxation of the superlattice in VASP (128 atoms): 1,665 s on 60 vCPUs (AMD EPYC)."]}